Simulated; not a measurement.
{"formula": "YSb3Se6", "space_group": "P2_1/m", "property": "band gap", "method": {"name": "HSE06, without phonons or spin–orbit coupling, but for the values that name the coupling", "program": "dft", "known_error": "In our tests on 150 semiconductors to which it gave 1 to 4 eV, HSE06 missed the measured gap by 0.3 eV on average, and was up to about 1 eV too narrow in ionic ones."}, "notes": ["HSE06's band edges were sought on its k-mesh, at points where the ground state's bands lie at or near their edges, and where its own levels pointed to a narrower gap. So a place that symmetry doesn't fix is usually taken from those bands, and is only rough.", "The change that spin–orbit coupling makes to the gap is from HSE06 made self-consistent with it.", "In our tests on 16 gaps under 4 eV, HSE06 with the coupling was 0.2 eV narrower than measured on average, and it can be 1 eV narrower in an ionic crystal.", "Coordinates of k are in the reciprocal axes of the conventional cell."], "values": {"band_gap_eV": 1.02, "gap_type": "indirect", "valence_top_at": "near k = (0.17, 0, 0.33)", "conduction_bottom_at": "zone-boundary point k = (0.5, 0, 0)", "least_direct_gap_eV": 1.07, "least_direct_gap_at": "near k = (0.2, 0, 0.19)", "band_gap_with_spin_orbit_eV": 0.95, "least_direct_gap_with_spin_orbit_eV": 1.01}, "structure": {"cell": {"a": 11.84, "b": 3.966, "c": 12.062, "beta": 101.63}, "sites": [["Y", "2e", 0.185, 0.25, 0.0266], ["Sb", "2e", 0.3383, 0.25, 0.4181], ["Sb", "2e", 0.5887, 0.25, 0.1595], ["Sb", "2e", 0.9723, 0.25, 0.7025], ["Se", "2e", 0.1207, 0.25, 0.452], ["Se", "2e", 0.2583, 0.25, 0.7934], ["Se", "2e", 0.6133, 0.25, 0.432], ["Se", "2e", 0.622, 0.25, 0.9529], ["Se", "2e", 0.7849, 0.25, 0.7837], ["Se", "2e", 0.9623, 0.25, 0.1083]], "relaxed_in": "r²SCAN+rVV10", "starting_structure": "a calculated one from the Alexandria database"}, "ground_state": {"method": "r²SCAN+rVV10", "program": "dft", "energy_above_hull_meV_per_atom": 12, "band_gap_eV": 0.69, "band_gap_with_spin_orbit_eV": 0.63, "magnetic_order": "none"}, "notes_on_the_results": {"notes": ["At their nearest, the two edges' k-points lie 0.22 Å⁻¹ apart."]}, "run_times": {"this_property": ["HSE06 single point with band energies (20 atoms, 36 k-points, bands at 6 k-points): 77 s on 32 vCPUs (AMD EPYC).", "HSE06 single point with band energies (20 atoms, 15 k-points, bands at 3 k-points): 47 s on 16 vCPUs (Intel Xeon).", "HSE06+SOC single point with band energies (20 atoms, 15 k-points, bands at 3 k-points): 2.9 min on 32 vCPUs (AMD EPYC).", "Together these used 2.4 vCPU-hours."]}}